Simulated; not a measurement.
{"material": "LaGa₀.₅Sc₀.₅O₃/CaZr₀.₂₅Sn₀.₇₅O₃ on LaGa₀.₅Sc₀.₅O₃(001)", "family": "junctions of perovskite oxides", "design": {"substrate": "LaGa0.5Sc0.5O3", "face": "001", "first": "LaGa0.5Sc0.5O3", "second": "CaZr0.25Sn0.75O3"}, "junction": "LaGa₀.₅Sc₀.₅O₃/CaZr₀.₂₅Sn₀.₇₅O₃ on LaGa₀.₅Sc₀.₅O₃(001)", "structure": "perovskite", "substrate": "LaGa₀.₅Sc₀.₅O₃", "face": "(001)", "method": {"program": "dft", "version": "0.2.0 for most permittivities and relaxations of superlattices", "settings": "PAW at 520 eV. Each layer is relaxed in r²SCAN as a strained bulk crystal. Its band edges are those of a dielectric-dependent hybrid, which is PBE0 with its share of exact exchange set once to the inverse of the layer's electronic permittivity in r²SCAN. r²SCAN adds the shifts from a finer k-mesh and from spin–orbit coupling. The potentials at the atoms of an r²SCAN superlattice line up the two layers, whose middles are held while the interfaces relax, and the barriers are the mean of its two interfaces'."}, "check_against_measurements": {"summary": "The barrier for holes was compared with five measured junctions (Schafranek et al., 2011; Treske et al., 2015; Baniecki et al., 2017; Kim et al., 2019; Hoffmann et al., 2026), which are too few for a verdict. Two of the five are photoemission values that their authors think 0.3 and 0.4 eV too small, and two more junctions were left out since laboratories disagree. Its mean error was 0.58 eV in a value, more than the measured values' mean size of 0.34 eV, and 0.43 eV in a change between two junctions, which beats predicting no change (0.73 eV) only through one of the five. Two barriers calculated as 1.1 eV were measured as 0.16 and 0.30 eV, and one calculated as −0.54 eV as 0.15 eV. HSE06, which hadn't been chosen beforehand, did better on the same five, with 0.37 eV in a value and 0.16 eV in a change. The barrier for electrons did worse than predicting no change, with a mean error of 1.2 eV on six junctions, whose values were derived from valence offsets and gaps, or from tunnelling fits that their authors call underestimates (Kim et al., 2017 and 2019; Cho et al., 2021). Alloys and the gaps are unchecked.", "properties": {"barrier for holes": {"bar": "missed, with too few cases, an error in a change of 0.43 eV, against a bar of 0.35 and 0.73 for predicting no change, and an error in a value of 0.58 eV, against a bar of 0.17", "least_change_taken_as_resolved": "0.75 eV"}}, "failed": {"barrier for electrons": "an error in a change of 0.83 eV, against a bar of 0.13 and 0.27 for predicting no change"}}, "warnings": "An alloy is one small ordered cell, the interfaces are undoped, and the atoms don't vibrate. Whether a layer could be grown, or would relax its strain, separate or take another structure, is untested. Each bulk layer keeps a centre of inversion, so a ferroelectric is calculated unpolarised. The superlattice's free planes can polarise. In five junctions with a titanate, barring their moves in the plane changed the r²SCAN line-up by up to 0.05 eV. Relaxed in the DFT code's r²SCAN, eleven alloys' lattice constants lay from 0.1% below to 0.8% above the interpolated ones, so an alloy's strains can be out by that much. Two B cations in equal amounts are in rock-salt order, whose gap may be far from a random alloy's. The layers share an AO plane at one interface and a BO₂ plane at the other, and the barriers are the mean of the two. Those planes leave no charge even where the cations' valences differ, so any electron gas is left out.", "definitions": "The barrier for electrons is the second layer's conduction edge less the first's, and that for holes is the first's valence edge less the second's. Of the four methods, the last is the result, and the only one that the check against measurements speaks of. The substrate only sets the lattice in the plane. Strain is positive under tension, against a lattice that in an alloy is interpolated linearly between calculated ones.", "barriers_from_the_first_layer_into_the_second_eV": {"r²SCAN": {"electrons": -1.448, "holes": 0.616}, "HSE06": {"electrons": -1.844, "holes": 0.671}, "dielectric-dependent hybrid": {"electrons": -1.72, "holes": 0.895}, "that hybrid with spin–orbit coupling": {"electrons": -1.719, "holes": 0.899}}, "calculated_alignment": "staggered (type II)", "layers": [{"material": "LaGa₀.₅Sc₀.₅O₃", "is_an_ordered_model_of_an_alloy": true, "strains_along_the_cell_vectors_in_the_plane_percent": [0.0, 0.0], "principal_strains_in_the_plane_percent": [0.0, 0.0], "strain_along_the_growth_percent": -0.03, "mean_bonds_A": {"Ga–O": 1.995, "Sc–O": 2.086}, "mean_B_O_B_angles_degrees": {"in the plane": 154.3, "across the plane": 152.8}, "electronic_permittivity_r2scan": 4.63, "share_of_exact_exchange": 0.216, "orbitals_of_the_edges_r2scan": {"valence": {"O 2p": 0.958, "Ga 3d": 0.007, "La 5p": 0.022, "La 5d": 0.01}, "conduction": {"O 2s": 0.02, "O 2p": 0.039, "Ga 4p": 0.016, "Sc 3d": 0.341, "La 5d": 0.233, "La 4f": 0.35}}, "gap_eV": {"r²SCAN": 4.836, "HSE06": 6.148, "dielectric-dependent hybrid": 6.558, "that hybrid with spin–orbit coupling": 6.556}, "structure_before_relaxing_A": {"symbols": ["O", "O", "O", "O", "O", "O", "O", "O", "O", "O", "O", "O", "Ga", "Sc", "Sc", "Ga", "La", "La", "La", "La"], "cell": [[5.621, 0.0, 0.0], [0.0, 5.621, 0.0], [0.0, 0.0, 7.949]], "positions": [[1.264725, 1.545775, -0.198732], [4.075225, 1.264725, 0.198732], [1.545775, 4.356275, -0.198732], [4.356275, 4.075225, 0.198732], [0.28104, 0.0, 1.98725], [2.52946, 2.8105, 1.98725], [1.264725, 1.545775, 4.173232], [4.075225, 1.264725, 3.775768], [1.545775, 4.356275, 4.173232], [4.356275, 4.075225, 3.775768], [-0.28104, 0.0, 5.96175], [3.09154, 2.8105, 5.96175], [0.0, 0.0, 0.0], [2.8105, 2.8105, 0.0], [0.0, 0.0, 3.9745], [2.8105, 2.8105, 3.9745], [2.8105, 0.0, 1.98725], [0.0, 2.8105, 1.98725], [2.8105, 0.0, 5.96175], [0.0, 2.8105, 5.96175]]}, "structure_after_relaxing_A": {"symbols": ["O", "O", "O", "O", "O", "O", "O", "O", "O", "O", "O", "O", "Ga", "Sc", "Sc", "Ga", "La", "La", "La", "La"], "cell": [[5.621, 0.0, 0.0], [0.0, 5.621, 0.0], [0.035648, 0.0, 7.946699]], "positions": [[1.202662, 1.580985, 7.593971], [4.056302, 1.173542, 0.353516], [1.600346, 4.447458, 7.593183], [4.453986, 4.040015, 0.352728], [0.476723, 0.104414, 1.939985], [2.351601, 2.914914, 2.033364], [1.263625, 1.636958, 4.326866], [3.995338, 1.229515, 3.620622], [1.66131, 4.391485, 4.326077], [4.393022, 3.984042, 3.619833], [5.179925, -0.104414, 6.006714], [3.305046, 2.706086, 5.913335], [-0.0, -0.0, -0.0], [2.8105, 2.8105, 0.0], [0.017824, -0.0, 3.973349], [2.828324, 2.8105, 3.973349], [2.864256, -0.184301, 1.995158], [-0.035933, 2.626199, 1.978191], [2.792391, 0.184301, 5.951541], [0.07158, 2.994801, 5.968507]]}}, {"material": "CaZr₀.₂₅Sn₀.₇₅O₃", "is_an_ordered_model_of_an_alloy": true, "strains_along_the_cell_vectors_in_the_plane_percent": [0.16, 0.16], "principal_strains_in_the_plane_percent": [0.16, 0.16], "strain_along_the_growth_percent": -0.11, "mean_bonds_A": {"Zr–O": 2.088, "Sn–O": 2.066}, "mean_B_O_B_angles_degrees": {"in the plane": 147.5, "across the plane": 145.7}, "electronic_permittivity_r2scan": 3.97, "share_of_exact_exchange": 0.252, "orbitals_of_the_edges_r2scan": {"valence": {"O 2p": 0.988}, "conduction": {"O 2s": 0.237, "O 2p": 0.209, "Zr 5s": 0.029, "Zr 4d": 0.006, "Sn 5s": 0.365, "Ca 3s": 0.007, "Ca 4s": 0.143}}, "gap_eV": {"r²SCAN": 4.004, "HSE06": 4.975, "dielectric-dependent hybrid": 5.732, "that hybrid with spin–orbit coupling": 5.736}, "structure_before_relaxing_A": {"symbols": ["O", "O", "O", "O", "O", "O", "O", "O", "O", "O", "O", "O", "Zr", "Sn", "Sn", "Sn", "Ca", "Ca", "Ca", "Ca"], "cell": [[5.621, 0.0, 0.0], [0.0, 5.621, 0.0], [0.0, 0.0, 7.929373]], "positions": [[1.264725, 1.545775, -0.198223], [4.075225, 1.264725, 0.198223], [1.545775, 4.356275, -0.198223], [4.356275, 4.075225, 0.198223], [0.281065, 0.0, 1.982343], [2.529435, 2.8105, 1.982343], [1.264725, 1.545775, 4.16291], [4.075225, 1.264725, 3.766463], [1.545775, 4.356275, 4.16291], [4.356275, 4.075225, 3.766463], [-0.281065, 0.0, 5.947029], [3.091565, 2.8105, 5.947029], [0.0, 0.0, 0.0], [2.8105, 2.8105, 0.0], [0.0, 0.0, 3.964686], [2.8105, 2.8105, 3.964686], [2.8105, 0.0, 1.982343], [0.0, 2.8105, 1.982343], [2.8105, 0.0, 5.947029], [0.0, 2.8105, 5.947029]]}, "structure_after_relaxing_A": {"symbols": ["O", "O", "O", "O", "O", "O", "O", "O", "O", "O", "O", "O", "Zr", "Sn", "Sn", "Sn", "Ca", "Ca", "Ca", "Ca"], "cell": [[5.621, 0.0, 0.0], [0.0, 5.621, 0.0], [-0.013093, 0.036316, 7.928091]], "positions": [[1.11894, 1.733856, 7.510769], [3.910084, 1.128716, 0.405083], [1.697823, 4.528599, 7.523008], [4.488967, 3.92346, 0.417323], [0.557304, 0.21287, 2.005119], [2.218389, 3.033672, 1.98945], [1.125616, 1.690969, 4.401294], [3.934181, 1.159049, 3.522743], [1.673726, 4.498267, 4.405348], [4.482291, 3.966346, 3.526797], [5.050603, -0.176555, 5.922972], [3.389518, 2.623644, 5.938642], [0.0, 0.0, 0.0], [2.8105, 2.8105, 0.0], [-0.006546, 0.018158, 3.964046], [2.803954, 2.828658, 3.964046], [2.860056, -0.260993, 1.989675], [-0.071659, 2.558467, 2.004062], [2.747851, 0.297309, 5.938416], [0.058566, 3.098849, 5.92403]]}}], "superlattice": {"thicknesses_A": {"CaZr₀.₂₅Sn₀.₇₅O₃": 21.8, "LaGa₀.₅Sc₀.₅O₃": 25.8}, "atoms_held": [1, 3, 6, 8, 11, 14, 17, 20, 23, 26, 29, 31, 34, 36, 39, 42, 45, 48, 51, 53, 56, 59, 63, 66, 70, 73, 76, 79, 82, 85, 89, 92, 95, 98, 102, 105, 108, 111, 115, 118], "structure_before_relaxing_A": {"symbols": ["O", "O", "O", "O", "O", "O", "O", "O", "O", "O", "O", "O", "O", "O", "O", "O", "O", "O", "O", "O", "O", "O", "O", "O", "O", "O", "O", "O", "O", "O", "O", "O", "O", "Zr", "Zr", "Zr", "Sn", "Sn", "Sn", "Sn", "Sn", "Sn", "Sn", "Sn", "Ca", "Ca", "Ca", "Ca", "Ca", "Ca", "Ca", "Ca", "Ca", "Ca", "Ca", "O", "O", "O", "O", "O", "O", "O", "O", "O", "O", "O", "O", "O", "O", "O", "O", "O", "O", "O", "O", "O", "O", "O", "O", "O", "O", "O", "O", "O", "O", "O", "O", "O", "O", "O", "O", "O", "O", "O", "Ga", "Ga", "Ga", "Sc", "Sc", "Sc", "Sc", "Sc", "Sc", "Sc", "Ga", "Ga", "Ga", "La", "La", "La", "La", "La", "La", "La", "La", "La", "La", "La", "La", "La"], "cell": [[5.621, 0.0, 0.0], [0.0, 5.621, 0.0], [0.07985, 0.099869, 47.629022]], "positions": [[1.211883, 1.797409, 47.2117], [1.11894, 1.733856, 7.510769], [1.105847, 1.770172, 15.43886], [3.896991, 1.165032, 8.333174], [3.883898, 1.201348, 16.261265], [1.790766, 4.592152, 47.223939], [1.697823, 4.528599, 7.523008], [1.68473, 4.564915, 15.451099], [4.475874, 3.959776, 8.345414], [4.462781, 3.996092, 16.273505], [0.557304, 0.21287, 2.005119], [0.544211, 0.249186, 9.93321], [0.531118, 0.285502, 17.861301], [2.218389, 3.033672, 1.98945], [2.205296, 3.069988, 9.917541], [2.192203, 3.106304, 17.845632], [1.125616, 1.690969, 4.401294], [1.112523, 1.727285, 12.329385], [1.09943, 1.763601, 20.257476], [3.934181, 1.159049, 3.522743], [3.921088, 1.195365, 11.450834], [3.907995, 1.231681, 19.378925], [1.673726, 4.498267, 4.405348], [1.660633, 4.534583, 12.333439], [1.64754, 4.570899, 20.26153], [4.482291, 3.966346, 3.526797], [4.469198, 4.002662, 11.454888], [4.456105, 4.038978, 19.382979], [5.050603, 5.444445, 5.922972], [5.03751, 5.480761, 13.851063], [3.389518, 2.623644, 5.938642], [3.376425, 2.65996, 13.866733], [3.363332, 2.696276, 21.794824], [-0.0, 0.0, -0.0], [5.607907, 0.036316, 7.928091], [5.594814, 0.072632, 15.856182], [2.797407, 2.846816, 7.928091], [2.784314, 2.883132, 15.856182], [5.614454, 0.018158, 3.964046], [5.601361, 0.054474, 11.892137], [5.588268, 0.09079, 19.820228], [2.803954, 2.828658, 3.964046], [2.790861, 2.864974, 11.892137], [2.777768, 2.90129, 19.820228], [2.860056, 5.360007, 1.989675], [2.846963, 5.396323, 9.917766], [2.83387, 5.432639, 17.845857], [5.549341, 2.558467, 2.004062], [5.536248, 2.594783, 9.932153], [5.523155, 2.631099, 17.860244], [2.747851, 0.297309, 5.938416], [2.734758, 0.333625, 13.866507], [0.058566, 3.098849, 5.92403], [0.045473, 3.135165, 13.852121], [5.65338, 3.171481, 21.780212], [1.13992, 1.680854, 23.436197], [1.175568, 1.680854, 31.382896], [1.211216, 1.680854, 39.329595], [4.029208, 1.273411, 24.142441], [4.064856, 1.273411, 32.08914], [4.100504, 1.273411, 40.035839], [4.056302, 1.173542, 0.353516], [1.537604, 4.547327, 23.435409], [1.573252, 4.547327, 31.382108], [1.6089, 4.547327, 39.328807], [4.426892, 4.139884, 24.141653], [4.46254, 4.139884, 32.088352], [4.498188, 4.139884, 40.035051], [4.453986, 4.040015, 0.352728], [0.449629, 0.204283, 25.72891], [0.485277, 0.204283, 33.675609], [0.520925, 0.204283, 41.622308], [2.324507, 3.014783, 25.822289], [2.360155, 3.014783, 33.768988], [2.395803, 3.014783, 41.715687], [1.236531, 1.736827, 28.115791], [1.272179, 1.736827, 36.06249], [1.307827, 1.736827, 44.009189], [3.968244, 1.329384, 27.409547], [4.003892, 1.329384, 35.356246], [4.03954, 1.329384, 43.302945], [1.634216, 4.491354, 28.115002], [1.669864, 4.491354, 36.061701], [1.705512, 4.491354, 44.0084], [4.365928, 4.083911, 27.408758], [4.401576, 4.083911, 35.355457], [4.437224, 4.083911, 43.302156], [5.117183, 5.616455, 21.84894], [5.152831, 5.616455, 29.795639], [5.188479, 5.616455, 37.742338], [5.224127, 5.616455, 45.689037], [3.277952, 2.805955, 29.70226], [3.3136, 2.805955, 37.648959], [3.349248, 2.805955, 45.595658], [5.593906, 0.099869, 23.788925], [5.629554, 0.099869, 31.735624], [5.665202, 0.099869, 39.682323], [2.783406, 2.910369, 23.788925], [2.819054, 2.910369, 31.735624], [2.854702, 2.910369, 39.682323], [2.8105, 2.8105, 0.0], [5.61173, 0.099869, 27.762274], [5.647378, 0.099869, 35.708973], [5.683026, 0.099869, 43.655672], [2.80123, 2.910369, 27.762274], [2.836878, 2.910369, 35.708973], [2.872526, 2.910369, 43.655672], [2.837162, 5.536568, 25.784083], [2.87281, 5.536568, 33.730782], [2.908458, 5.536568, 41.677481], [5.557973, 2.726068, 25.767116], [5.593621, 2.726068, 33.713815], [5.629269, 2.726068, 41.660514], [2.729649, 0.28417, 21.793767], [2.765297, 0.28417, 29.740466], [2.800945, 0.28417, 37.687165], [2.836593, 0.28417, 45.633864], [5.665486, 3.09467, 29.757432], [0.080134, 3.09467, 37.704131], [0.115782, 3.09467, 45.65083]]}, "structure_after_relaxing_A": {"symbols": ["O", "O", "O", "O", "O", "O", "O", "O", "O", "O", "O", "O", "O", "O", "O", "O", "O", "O", "O", "O", "O", "O", "O", "O", "O", "O", "O", "O", "O", "O", "O", "O", "O", "Zr", "Zr", "Zr", "Sn", "Sn", "Sn", "Sn", "Sn", "Sn", "Sn", "Sn", "Ca", "Ca", "Ca", "Ca", "Ca", "Ca", "Ca", "Ca", "Ca", "Ca", "Ca", "O", "O", "O", "O", "O", "O", "O", "O", "O", "O", "O", "O", "O", "O", "O", "O", "O", "O", "O", "O", "O", "O", "O", "O", "O", "O", "O", "O", "O", "O", "O", "O", "O", "O", "O", "O", "O", "O", "O", "Ga", "Ga", "Ga", "Sc", "Sc", "Sc", "Sc", "Sc", "Sc", "Sc", "Ga", "Ga", "Ga", "La", "La", "La", "La", "La", "La", "La", "La", "La", "La", "La", "La", "La"], "cell": [[5.621, 0.0, 0.0], [0.0, 5.621, 0.0], [0.07985, 0.099869, 47.629022]], "positions": [[1.226232, 1.710945, 47.176678], [1.11894, 1.733856, 7.510769], [1.106662, 1.76743, 15.429533], [3.896991, 1.165032, 8.333174], [3.885568, 1.205894, 16.263559], [1.726601, 4.533721, 47.180215], [1.697823, 4.528599, 7.523008], [1.684549, 4.567016, 15.456743], [4.475874, 3.959776, 8.345414], [4.458684, 3.998442, 16.26882], [0.575986, 0.225106, 2.046069], [0.544211, 0.249186, 9.93321], [0.527085, 0.301055, 17.864362], [2.225054, 3.042617, 2.03746], [2.205296, 3.069988, 9.917541], [2.17642, 3.091516, 17.833466], [1.126379, 1.690971, 4.438978], [1.112523, 1.727285, 12.329385], [1.092788, 1.764559, 20.294752], [3.946028, 1.174329, 3.531556], [3.921088, 1.195365, 11.450834], [3.889718, 1.217536, 19.388711], [1.664177, 4.505243, 4.447708], [1.660633, 4.534583, 12.333439], [1.640033, 4.571664, 20.209897], [4.478103, 3.988108, 3.533708], [4.469198, 4.002662, 11.454888], [4.416014, 4.072147, 19.340834], [5.032887, 5.443884, 5.940628], [5.03751, 5.480761, 13.851063], [3.396797, 2.626982, 5.946365], [3.376425, 2.65996, 13.866733], [3.312813, 2.777885, 21.759819], [-0.016109, -0.040239, 0.085664], [5.607907, 0.036316, 7.928091], [5.594174, 0.075981, 15.856613], [2.797407, 2.846816, 7.928091], [2.781881, 2.881353, 15.848946], [5.613713, 0.027943, 3.997359], [5.601361, 0.054474, 11.892137], [5.577196, 0.088159, 19.82332], [2.797714, 2.838102, 3.981228], [2.790861, 2.864974, 11.892137], [2.768559, 2.892625, 19.796039], [2.863695, 5.354638, 2.032373], [2.846963, 5.396323, 9.917766], [2.830792, 5.423521, 17.831323], [5.563468, 2.57295, 2.044788], [5.536248, 2.594783, 9.932153], [5.510022, 2.639295, 17.860541], [2.742755, 0.30748, 5.953904], [2.734758, 0.333625, 13.866507], [0.059788, 3.105939, 5.93928], [0.045473, 3.135165, 13.852121], [5.635945, 3.147707, 21.972048], [1.135677, 1.675526, 23.45082], [1.175568, 1.680854, 31.382896], [1.211654, 1.678278, 39.322754], [4.01587, 1.248187, 24.125959], [4.064856, 1.273411, 32.08914], [4.100436, 1.268848, 40.020782], [3.87466, 1.023739, 0.355026], [1.545183, 4.549025, 23.487666], [1.573252, 4.547327, 31.382108], [1.609855, 4.542841, 39.320496], [4.421785, 4.151135, 24.142771], [4.46254, 4.139884, 32.088352], [4.497308, 4.135416, 40.019229], [4.558586, 3.835543, 0.368977], [0.443488, 0.207897, 25.740174], [0.485277, 0.204283, 33.675609], [0.521578, 0.1915, 41.590483], [2.338834, 3.00231, 25.82549], [2.360155, 3.014783, 33.768988], [2.397518, 3.005748, 41.696469], [1.242561, 1.735216, 28.120288], [1.272179, 1.736827, 36.06249], [1.322486, 1.707234, 43.96301], [3.972321, 1.325873, 27.42], [4.003892, 1.329384, 35.356246], [4.059682, 1.332779, 43.267273], [1.643384, 4.491847, 28.111913], [1.669864, 4.491354, 36.061701], [1.695373, 4.46893, 43.967668], [4.376233, 4.076768, 27.411903], [4.401576, 4.083911, 35.355457], [4.430612, 4.082042, 43.263004], [5.096271, 5.520379, 21.805282], [5.155081, 5.613995, 29.798734], [5.188479, 5.616455, 37.742338], [5.202881, 5.585719, 45.636051], [3.280614, 2.806345, 29.705702], [3.3136, 2.805955, 37.648959], [3.373803, 2.773533, 45.582656], [5.602944, 0.10073, 23.800037], [5.629554, 0.099869, 31.735624], [5.664499, 0.095528, 39.665392], [2.779718, 2.91042, 23.792821], [2.819054, 2.910369, 31.735624], [2.855883, 2.906731, 39.671804], [2.805597, 2.781951, 0.064956], [5.614418, 0.100717, 27.766083], [5.647378, 0.099869, 35.708973], [5.685391, 0.081907, 43.601376], [2.809053, 2.905854, 27.766372], [2.836878, 2.910369, 35.708973], [2.880807, 2.904788, 43.636382], [2.83701, 5.528852, 25.804243], [2.87281, 5.536568, 33.730782], [2.908818, 5.530889, 41.653195], [5.56653, 2.727209, 25.751172], [5.593621, 2.726068, 33.713815], [5.635875, 2.719131, 41.631159], [2.724292, 0.289131, 21.927031], [2.768029, 0.283924, 29.743778], [2.800945, 0.28417, 37.687165], [2.833535, 0.30546, 45.582137], [5.667333, 3.094158, 29.753566], [0.080134, 3.09467, 37.704131], [0.114777, 3.071234, 45.579751]]}}, "run_times": ["r²SCAN relaxation of a strained layer in the DFT code, 4 runs (20 atoms): 51 to 149 s each on 16 vCPUs (AMD EPYC, Intel Xeon).", "r²SCAN bands and permittivity of a strained layer in the DFT code, 2 runs (20 atoms): 131 to 136 s each on 16 vCPUs (Intel Xeon).", "r²SCAN, HSE06, dielectric-dependent hybrid and spin–orbit levels of a strained layer in the DFT code, 2 runs (20 atoms): 159 to 160 s each on 16 vCPUs (AMD EPYC).", "r²SCAN relaxation of the superlattice (120 atoms): 205 s on 16 vCPUs (Intel Xeon)."]}